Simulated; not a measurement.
{"formula": "TbRhO3", "space_group": "Pnma", "property": "relaxed structure and formation energy", "method": {"name": "r²SCAN", "program": "our DFT code", "known_error": "On compounds of trivalent lanthanides with 4f in the core in our tests, it missed measured volumes by 1.5% and five formation enthalpies by 0.1 eV per atom on average. Its competing phases and elements may have used any of our builds. Put on one zero, their energies agreed within 0.13 meV per atom in nine of ten, but about one magnetic run in fifty ended in another state."}, "notes": ["A learned potential took the relaxation's first steps, and DFT finished it. No distortion of lower symmetry was looked for, except any that an order of spins or orbitals brings, so the crystal may be unstable against one.", "The hull is built from a list of measured and predicted phases of these elements, in the same method. Most of those were relaxed by a learned potential and then loosely by DFT, which in a few left the potential's cell as it was.", "A label such as O1 counts that element's sites, in the structure's order.", "The formation energy is relative to hcp Tb (taken without spin, though weak 5d moments would lower that metal by about 20 meV per atom in r²SCAN with 4f frozen), fcc Rh and O₂ molecules.", "Our list of phases has no other structure of this formula, so none was compared.", "Tb is calculated as trivalent, with its 4f electrons held in the core, so their moment and levels are left out. Its PAW file is pslibrary's, regenerated with an added f projector that was set by agreement with VASP.", "Holding 4f in the core leaves false steps in formation energy from one lanthanide to the next. In our tests against measurement, and relative to La₂O₃, the sesquioxides in plain r²SCAN are bound too weakly by 0.4 eV for each Pr, 0.25 for Nd and 0.1 for Sm, and too strongly by up to 0.1 for Tb to Er and 0.2 for Tm. Gd's and Lu's, with 4f in the valence, are 0.15 and 0.2 too weak on that scale. The steps are smaller in alloys. The energy above the hull mostly cancels these steps. A frozen 4f shell overstates the lanthanides' contraction. In our r²SCAN tests against measured cells, insulators' volumes were typically 2% too large with Pr or Nd and 1 to 2% too small with Dy to Tm, against 0.5% too large with Y, La or Lu. Tb's filled 4f level can really lie above the anions' bands, and narrow the gap greatly. Tb₂O₃'s measured optical gap is 3.8 eV (quoted by Gillen et al., arXiv:1208.0503), while in our test HSE06 gave 5.1 with Tb's 4f shell frozen.", "In our tests on compounds of Rh, Ir, Pd, Pt or Au with oxygen or a halogen, the gap in r²SCAN was typically 30 to 50% narrower than HSE06's, which may itself be too wide."], "values": {"formation_energy_eV_per_atom": -2.46, "energy_above_hull_meV_per_atom": 0, "band_gap_eV": 1.16, "gap_is_direct": true, "least_direct_gap_eV": 1.16, "density_g_per_cm3": 8.97, "volume_Å3_per_atom": 11.47, "magnetic_order_without_4f_moments": "none", "dimensions_of_bonding": 3, "is_polar": false, "nearest_neighbours_Å": {"Rh–O": 2.04, "Tb–O": 2.23}, "neighbours": {"Tb": "8 O at 2.23 to 2.66 Å [1 more O at 3.23 Å]", "Rh": "6 O (2 at 2.04, 2 at 2.06 and 2 at 2.07 Å) [RhO₆ octahedron, angles 86 to 94°]", "O1": "2 Rh at 2.04 Å and 2 Tb at 2.23 and 2.28 Å", "O2": "2 Rh at 2.06 and 2.07 Å (141° apart) and 3 Tb (1 at 2.28, 1 at 2.47 and 1 at 2.66 Å)"}, "shortest_distances_of_other_pairs_Å": {"Tb–Rh": 3.06, "Tb–Tb": 3.69, "Rh–Rh": 3.8}, "lowest_mixture_of_other_formulas": [{"formula": "Tb2Rh2O7", "space_group": "Fd-3m", "share_of_atoms": 0.825, "formation_energy_eV_per_atom": -2.327, "structure_is_from": "Alexandria"}, {"formula": "Tb2O3", "space_group": "Ia-3", "share_of_atoms": 0.125, "formation_energy_eV_per_atom": -3.871, "structure_is_from": "the Materials Project"}, {"formula": "Rh", "share_of_atoms": 0.05}], "energy_above_that_mixture_meV_per_atom": -57}, "measured": ["Measured at 294 K: a = 5.745 Å, b = 7.625 Å and c = 5.254 Å (Macquart et al., Crystal Growth & Design, 2006; COD 4511457). The relaxed volume is 0.4% smaller. In the measured cell, the relaxed fractional coordinates put every atom within 0.04 Å of its measured place.", "Measured: volume 11.51 Å³/atom (294 K, diffraction)."], "structure": {"cell": {"a": 5.774, "b": 7.596, "c": 5.228}, "sites": [["Tb", "4c", 0.0844, 0.25, 0.4696], ["Rh", "4a", 0, 0, 0], ["O", "4c", 0.4519, 0.25, 0.6298], ["O", "8d", 0.191, 0.5599, 0.6772]], "relaxed_in": "r²SCAN", "before_relaxation": {"source": "a measured one from the Crystallography Open Database", "space_group": "Pnma", "cell": {"a": 5.745, "b": 7.625, "c": 5.254}, "sites": [["Tb", "4c", 0.0792, 0.25, 0.4734], ["Rh", "4a", 0, 0, 0], ["O", "4c", 0.4526, 0.25, 0.6235], ["O", "8d", 0.1922, 0.5593, 0.6806]]}}, "notes_on_the_results": {"notes": ["Through its 8 O, Tb shares faces with 2 Rh, edges with 4 Tb and 4 Rh, and corners with 6 Tb and 2 Rh. Through its 6 O, Rh shares faces with 2 Tb, edges with 4 Tb, and corners with 2 Tb and 6 Rh (Rh–O–Rh 138 to 141°).", "The relaxed crystal is itself among the listed phases, one from the Materials Project, and the Materials Project or the COD lists a sample in its space group.", "No moments survive from a start with parallel spins.", "The band gap is direct, at Γ."]}, "run_times": {"relaxation_and_ground_state": ["The learned potential PET-OMat, first guess at the structure, which DFT may not use (20 atoms): 9 s on 4 vCPUs (AMD EPYC).", "Our DFT code, r²SCAN single point, 2 runs (20 atoms): 20 s (54 k-points, spin-polarised) and 24 s (180 k-points) on 4 vCPUs (AMD EPYC).", "Our DFT code, r²SCAN relaxation (20 atoms, 54 k-points, 6 steps): 9 s on 16 vCPUs (AMD EPYC).", "Our DFT code, r²SCAN single point with band energies (20 atoms, 54 k-points, bands at 72 k-points): 10 s on 16 vCPUs (AMD EPYC).", "Our DFT code, r²SCAN single point with band energies (20 atoms, 54 k-points, bands at 4 k-points): 11 s on 4 vCPUs (AMD EPYC).", "Together these used 9.3 vCPU-minutes."]}}